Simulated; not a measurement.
{"formula": "Sc3Rh2PdGa3", "space_group": "P-62m", "property": "plasma frequency and Fermi velocity", "method": {"name": "r²SCAN", "program": "The DFT code and BoltzTraP2 26.3.1", "known_error": "In our tests on 28 metals, its plasma frequencies missed the measured ones by 13% in the median and were mostly too high, most of all in the magnets Fe and FeSn, at 1.7 and 2.6 times the measured."}, "notes": ["BoltzTraP2 interpolated the bands from 1890 irreducible k-points. The sums over the Fermi surface are at 300 K, without spin–orbit coupling. The plasma frequency is Drude's, unscreened. All electrons are taken to have one mean free path λ, which isn't calculated. Correlations that make electrons heavier are left out."], "structure": {"cell": {"a": 7.143, "c": 3.435}, "sites": [["Sc", "3f", 0.4028, 0, 0], ["Rh", "2d", "1/3", "2/3", 0.5], ["Pd", "1a", 0, 0, 0], ["Ga", "3g", 0.7288, 0, 0.5]], "relaxed_in": "r²SCAN", "starting_structure": "a calculated one from the Open Quantum Materials Database"}, "values": {"plasma_frequency_eV": 3.7, "rms_fermi_velocity_1e5_m_per_s": 4.05, "resistivity_times_mean_free_path_1e-16_ohm_m2": 15.8, "lowest_plasma_frequency_eV": 3.6, "highest_plasma_frequency_eV": 3.89, "resistivity_times_mean_free_path_along_best_axis_1e-16_ohm_m2": 15.7, "resistivity_times_mean_free_path_along_worst_axis_1e-16_ohm_m2": 15.8}, "ground_state": {"method": "r²SCAN", "program": "dft", "energy_above_hull_meV_per_atom": 33, "magnetic_order": "none"}, "notes_on_the_results": {"notes": ["The plasma frequency is 3.60 eV in the ab plane and 3.89 along c, with a root mean square of 3.70. On their own k-mesh, these sums have 0.54 states per eV and atom at the Fermi level.", "The resistivity times λ is 15.8 × 10⁻¹⁶ Ω m² in the ab plane and 15.7 along c, with a harmonic mean of 15.8."]}, "run_times": {"this_property": ["r²SCAN single point with band energies, 2 runs (9 atoms, 432 k-points): 21 s (bands at 64 k-points) and 25 s (bands at 120 k-points) on 4 vCPUs (AMD EPYC).", "r²SCAN single point with band energies, 8 runs (9 atoms, 432 k-points): from 14 s (bands at 294 k-points) to 28 s (bands at 945 k-points) on 16 vCPUs (AMD EPYC), summing to 2.6 min.", "BoltzTraP2, band interpolation and Boltzmann transport, 5 runs (9 atoms, 6 bands): from 5 s (64 irreducible k-points) to 31 s (1,890 irreducible k-points) on 4 vCPUs (AMD EPYC), summing to 63 s.", "Together these used 50 vCPU-minutes."]}}